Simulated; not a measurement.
{"formula": "La3ZnAlSe7", "space_group": "P6_3", "property": "orbital make-up of the electronic states", "method": {"name": "r²SCAN+rVV10, with Löwdin's projections of the states", "program": "our DFT code", "known_error": "In our tests on 61 crystals, our DFT code and VASP agreed within 0.05 eV on a centre and 1 point on a share nine times in ten, but another choice of orbitals often changes a share by 10 to 60% of itself, and typically moves a centre by 0.1 eV, or by 0.3 for an early metal's d and 0.7 for a metal's p."}, "notes": ["Our DFT code projects the states on free atoms' orbitals, made orthogonal by Löwdin's method, and our own script averages over energy, so counts and shares are approximate.", "A shell's centre is the mean energy of the middle 80% of its filled states, over all its element's atoms, and its marks are the means around their 10% and 90% points. Its count includes its share of the bonds, so a formally empty shell has one too.", "In our tests against measurement (in arXiv:1505.05245 and arXiv:2007.11150), r²SCAN put the d states of Zn and Cd 1.6 to 3.2 eV too high.", "Energies are from the valence-band top, and states are counted down to −12 eV, or −17 for La 5d, Zn 3d, Al 3p and Se 4p. A shell may have gaps between its marks, so its centre is a mean and needn't be a level. Weight in a distant band can pull a mark far out, and the centre too.", "The shares of the highest filled and the lowest empty state are means over any states that are degenerate with them. Those within 0.3 eV can differ, since a flatter band nearby can outweigh that state.", "The d shell of La is wide enough to take in part of the neighbours' states, so its weight in the filled states can be too high.", "The f shell of La is empty in the free atom, so its count is mixed in from other states, and its weight in the filled states depends much on the projection.", "r²SCAN puts the empty f levels of La too low, so their share of the lowest empty states can be too high.", "These states are calculated without spin–orbit coupling, which would split Se 4p.", "The remaining notes are on the crystal's structure and ground state.", "The gap in r²SCAN+rVV10 is typically 20 to 30% too narrow, by our tests."], "caution": "Some of these results are doubtful; see the notes after them.", "values": {"filled_shells": {"La 5d": {"electrons_per_atom": 1.8, "centre_eV": null, "lower_mark_eV": null, "upper_mark_eV": -1.0}, "La 4f": {"electrons_per_atom": 0.2, "centre_eV": -1.33, "lower_mark_eV": -3.2, "upper_mark_eV": -0.5}, "Zn 3d": {"electrons_per_atom": 10.0, "centre_eV": -6.96, "lower_mark_eV": -7.1, "upper_mark_eV": -6.8}, "Al 3p": {"electrons_per_atom": 1.7, "centre_eV": null, "lower_mark_eV": null, "upper_mark_eV": -1.6}, "Se 4p": {"electrons_per_atom": 4.7, "centre_eV": -2.02, "lower_mark_eV": -4.1, "upper_mark_eV": -0.7}}, "shares_within_0.3_eV_of_the_valence_band_top_percent": {"Se 4p": 89, "La 5d": 4, "La 4f": 3, "Al 3p": 1, "the rest": 3}, "shares_within_0.3_eV_of_the_conduction_band_bottom_percent": {"La 5d": 35, "La 4f": 18, "Se 4p": 6, "Al 3p": 1, "the rest": 40}, "shares_of_the_highest_filled_state_percent": {"Se 4p": 90, "La 5d": 5, "La 4f": 2, "the rest": 3}, "shares_of_the_lowest_empty_state_percent": {"La 5d": 53, "La 4f": 13, "Se 4p": 3, "Al 3p": 1, "the rest": 30}}, "structure": {"cell": {"a": 10.617, "c": 6.369}, "sites": [["La", "6c", 0.1443, 0.3745, 0], ["Zn", "2a", 0, 0, 0.0654], ["Al", "2b", "1/3", "2/3", 0.4145], ["Se", "2b", "1/3", "2/3", 0.7841], ["Se", "6c", 0.0959, 0.5754, 0.27], ["Se", "6c", 0.0995, 0.2544, 0.5329]], "relaxed_in": "r²SCAN+rVV10", "starting_structure": "a guess, made by putting other elements into another crystal's structure, and relaxing or resizing it with learned potentials"}, "ground_state": {"method": "r²SCAN+rVV10", "program": "our DFT code", "energy_above_hull_meV_per_atom": 1, "magnetic_order": "none"}, "notes_on_the_results": {"notes": ["Part of La 5d lies far down, among the s bands, which pull its lower mark down to −11.1 eV, and can pull its centre too, which comes out at −3.08 eV, so neither is given as a value.", "Part of Al 3p lies far down, among the s bands, which pull its lower mark down to −12.5 eV, and can pull its centre too, which comes out at −5.87 eV, so neither is given as a value.", "The rest of the states lies in shells that aren't named, such as most elements' outer s, or in no orbital, as between the atoms. At the conduction-band bottom it is so large that the named shells are a poor description. Most metals' empty p shells aren't projected on, so their neighbours' counts and shares take in part of that weight."]}, "run_times": {"this_property": ["Our DFT code, r²SCAN+rVV10 single point with density of states (24 atoms, 36 k-points, 324-point k-mesh for the density of states): 1.7 min on 16 vCPUs (AMD EPYC)."]}}